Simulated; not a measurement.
{"formula": "Ho6WO12", "space_group": "R-3", "property": "lattice thermal conductivity", "of": {"temperature_K": 300}, "method": {"name": "the phonons' Boltzmann equation with three-phonon, four-phonon and isotope scattering, and wave-like tunnelling between branches, on forces from r²SCAN", "program": "Our DFT code, phono3py 4.13 and FourPhonon 1.3, with our own scripts for the force constants", "known_error": "In our test of r²SCAN near 300 K on 44 crystals that are bonded in three dimensions, it lay typically 13% above single crystals' measured values and 50% above polycrystals', and one in ten was off by a factor of 2."}, "notes": ["The conductivity is a mean over directions, for the perfect lattice as it is at 0 K, whether or not that survives to this temperature.", "The force constants were fitted to the forces in 74 randomly displaced supercells, with Born charges found by perturbation theory in our DFT code with r²SCAN.", "The strongest bonds set the cubic forces' share, which says little of a loosely held atom.", "The carriers' medians are weighted by the heat that each mode carries, and that of the free path needn't be the product of the other two. These medians follow whichever modes still carry the heat, so more scattering can raise them.", "Branches are counted from the lowest at each wavevector.", "The phonons' mesh has 375 wavevectors, and a listed mode's share of the heat is that of all its equivalent wavevectors together. The modes nearest Γ also stand for the longer waves that the mesh misses, so their shares, and those of the lowest frequencies, depend on the mesh.", "Tunnelling between branches is in the conductivity, and is left out of the shares of the heat and of the medians.", "The 4f levels of Ho, which scatter phonons and hold heat in a real crystal, are left out.", "Wavevectors q are in the reciprocal axes of the conventional cell.", "Our tests of these vibrations against measurement had no crystal with a partly filled 4f shell in the core.", "The values leave out spin–orbit coupling.", "The remaining notes are on the crystal's structure and ground state.", "Ho is calculated as trivalent, with its 4f electrons held in the core, so their moment and levels are left out. Its PAW file is pslibrary's, regenerated with an added f projector that was set by agreement with VASP.", "The gap in r²SCAN is usually too narrow, but the 4f levels that are left out, above all Pr's and Tb's, can really lie inside a wide gap, and make the real one narrower still.", "With spin–orbit coupling a gap in r²SCAN is usually too narrow, so it needn't be nearer the real one than the gap without.", "The ground state's values with spin–orbit coupling are our DFT code's without it, plus the changes that VASP finds in r²SCAN, since our DFT code can't add it with our PAW files that hold 4f electrons in the core."], "caution": "The crystal's structure or ground state is in some doubt; see the notes after the results.", "structure": {"cell": {"a": 9.699, "c": 9.251}, "sites": [["Ho", "18f", 0.0416, 0.2547, 0.643], ["W", "3a", 0, 0, 0], ["O", "18f", 0.0323, 0.2227, 0.3999], ["O", "18f", 0.037, 0.1835, 0.8872]], "relaxed_in": "r²SCAN", "starting_structure": "a measured one from the Crystallography Open Database"}, "values": {"conductivity_W_per_m_K": 4.2, "conductivity_by_axis_W_per_m_K": {"a": 3.8, "b": 3.8, "c": 5.0}, "isotopically_pure_conductivity_W_per_m_K": 4.2, "conductivity_in_100_nm_grains_W_per_m_K": 2.8, "conductivity_by_axis_within_one_100_nm_grain_W_per_m_K": {"a": 2.6, "b": 2.6, "c": 3.4}, "frequency_below_which_heat_is_carried_in_100_nm_grains_cm-1": {"50%": 62, "90%": 234}, "percent_of_heat_by_the_lowest_three_branches_in_100_nm_grains": 63, "lattice_thermal_diffusivity_mm2_per_s": 1.7, "isochoric_heat_capacity_MJ_per_m3_K": 2.48, "heat_carriers": {"median_free_path_nm": 47, "median_speed_km_per_s": 2.6, "median_lifetime_ps": 15, "percent_of_heat_capacity_that_carries_half_the_heat": 0.52}, "frequency_below_which_heat_is_carried_cm-1": {"50%": 51, "90%": 145}, "percent_of_heat_by_frequency_cm-1": {"0 to 50": 50, "50 to 100": 30, "100 to 150": 10, "150 to 200": 2, "200 to 250": 1, "250 to 300": 1, "300 to 350": 1, "over 350": 4}, "percent_of_heat_by_branch": {"1": 20, "2": 34, "3": 22, "4": 2, "5": 2, "6": 1, "7 to 57": 20}, "modes_that_carry_the_most_heat": [{"branch": 2, "at": "q = (1/5, 0, 0)", "equivalent_wavevectors": 6, "frequency_cm-1": 24, "speed_km_per_s": 2.9, "lifetime_ps": 110, "percent_of_heat": 11.6}, {"branch": 3, "at": "q = (1/5, 0, 0)", "equivalent_wavevectors": 6, "frequency_cm-1": 41, "speed_km_per_s": 5.0, "lifetime_ps": 17, "percent_of_heat": 5.3}, {"branch": 3, "at": "q = (0, 1/5, 1/5)", "equivalent_wavevectors": 6, "frequency_cm-1": 58, "speed_km_per_s": 5.1, "lifetime_ps": 15, "percent_of_heat": 4.3}, {"branch": 3, "at": "q = (1/5, 0, 1/5)", "equivalent_wavevectors": 6, "frequency_cm-1": 56, "speed_km_per_s": 4.8, "lifetime_ps": 15, "percent_of_heat": 3.7}, {"branch": 3, "at": "q = (0, 0, 1/5)", "equivalent_wavevectors": 2, "frequency_cm-1": 40, "speed_km_per_s": 5.5, "lifetime_ps": 28, "percent_of_heat": 3.6}, {"branch": 2, "at": "q = (0, 0, 1/5)", "equivalent_wavevectors": 2, "frequency_cm-1": 22, "speed_km_per_s": 3.0, "lifetime_ps": 81, "percent_of_heat": 3.0}, {"branch": 1, "at": "q = (0, 0, 1/5)", "equivalent_wavevectors": 2, "frequency_cm-1": 22, "speed_km_per_s": 3.0, "lifetime_ps": 81, "percent_of_heat": 3.0}, {"branch": 1, "at": "q = (1/5, 0, 0)", "equivalent_wavevectors": 6, "frequency_cm-1": 21, "speed_km_per_s": 2.6, "lifetime_ps": 30, "percent_of_heat": 2.6}], "heat_capacity_weighted_anharmonic_linewidth_percent_of_frequency": 2.4, "cubic_forces_at_classical_thermal_displacements_percent_of_harmonic": 15, "four_phonon_percent_of_heat_carrying_phonons_scattering": 10, "tunnelling_percent_of_conductivity": 11}, "ground_state": {"method": "r²SCAN", "program": "our DFT code", "energy_above_hull_meV_per_atom": 0, "magnetic_order_without_4f_moments": "none"}, "notes_on_the_results": {"notes": ["The conductivity would be 11% higher without four-phonon scattering, and unchanged in the relaxation-time approximation.", "Our own correction for the longest sound waves, which phono3py's mesh samples poorly, gives 16% of the conductivity.", "The grains' walls are taken to scatter every phonon. The conductivity in grains includes 0.45 W/(m K) of tunnelling, which was calculated again with the walls' scattering added to the modes' widths. The values by axis within one grain include tunnelling.", "Tunnelling isn't calculated again for the mean values without four-phonon scattering and with one isotope of each element, but is held at 0.45 W/(m K).", "By the fitted force constants, the lowest optical mode at Γ is 87 cm⁻¹, with 94% of its kinetic energy on Ho; and the lowest mode of the waves that double the cell, at q = (0, 1/2, 1), is 56 cm⁻¹, moving the atoms mostly perpendicular to c, with 87% of its kinetic energy on Ho and 13% on O. A mode can be low because its atoms are heavy, so these shares needn't show which atom is held most loosely.", "A separate calculation of its harmonic spectrum, by frozen waves, found no imaginary mode at its own wavevectors.", "The remaining notes are on the crystal's structure and ground state.", "The ground state's band edges weren't searched for again with spin–orbit coupling, so its gap with that may be too wide."]}, "run_times": {"this_property": ["Drawing of randomly displaced supercells: 3 s on 4 vCPUs (Intel Xeon).", "Our DFT code, r²SCAN single point, 47 runs: from 12 s (57 atoms, 4 k-points) to 3.0 min (95 atoms, 9 k-points) on 4 vCPUs, summing to 32 min.", "Our DFT code, r²SCAN single point, 31 runs: from 8 s (76 atoms, 4 k-points) to 27 s (95 atoms, 2×2×2 k-mesh) on 16 vCPUs, summing to 7.6 min.", "Our DFT code, r²SCAN DFPT permittivity and Born charges with their ground state (19 atoms, 54 k-points, 96-point k-mesh for the field's response in a reduced basis): 74 s on 16 vCPUs (AMD EPYC).", "phono3py and FourPhonon, phonon Boltzmann transport with three-phonon scattering and randomly sampled four-phonon processes, after a fit of force constants to given forces (19 atoms, 375 three-phonon q-points): 3.7 min on 16 vCPUs (AMD EPYC).", "Together these used 5.4 vCPU-hours."]}}